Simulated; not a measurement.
{"formula": "NaLuS2", "space_group": "R-3m", "property": "point defect", "of": {"defect": "S vacancy"}, "method": {"name": "HSE06 supercell at one k-point, with the atoms held where r²SCAN left them after a search in PBEsol, and corrected for its size", "program": "VASP 6.6.1, with our DFT code for the band gap and the permittivities, and pydefect 0.10.1 for the correction", "known_error": "Seven anion vacancies' levels were 0.5 eV from measured ones on average."}, "notes": ["Charges from +2 to 0 were calculated, in a supercell of 48 atoms whose images lie 10.4 Å apart. There, at one mean-value k-point, away from Γ, VASP relaxed six defect structures with PBEsol, and then, with r²SCAN, the best at each charge that the defect held. A relaxation stops, often at its first step in the second functional, once it is predicted to gain under 4 meV more in the first or 8 meV in the second, and that gain is counted. One that runs out of steps may have up to 50 meV left. The size correction (after Kumagai and Oba) uses a static permittivity of 8.2 to 14.1 by axis.", "The remaining notes are on the crystal's structure and ground state.", "The gap in r²SCAN is typically 20 to 30% too narrow, by our tests."], "caution": "Some of these results are doubtful; see the notes after them.", "structure": {"cell": {"a": 3.886, "c": 19.825}, "sites": [["Na", "3a", 0, 0, 0], ["Lu", "3b", 0, 0, 0.5], ["S", "6c", 0, 0, 0.2414]], "relaxed_in": "r²SCAN", "starting_structure": "a measured one from the Crystallography Open Database"}, "values": {"host_band_gap_eV": 3.28, "stable_charges": [2, 1, 0], "further_charges_may_be_stable": true, "transition_levels": [{"charges": "+2/+1", "above_valence_band_eV": 1.83, "below_conduction_band_eV": 1.45}, {"charges": "+1/0", "above_valence_band_eV": 2.56, "below_conduction_band_eV": 0.71}]}, "ground_state": {"method": "r²SCAN", "program": "our DFT code", "energy_above_hull_meV_per_atom": 0, "magnetic_order": "none"}, "notes_on_the_results": {"notes": ["VASP then ran HSE06 on three of the defect's structures and on the perfect cell, with the atoms held. Those are the states that were stable in r²SCAN or might become so, and the hybrid hasn't tested any other charge. The valence-band top is the perfect cell's highest level, moved by r²SCAN's step from its k-point to the true top, and the gap of 3.3 eV is HSE06's by our DFT code.", "As the Fermi level rises through the gap, the defect's charge goes from +2 to +1, then 0. (+2/+1) lies 1.83 eV above the valence-band top and 1.45 eV below the conduction-band bottom. (+1/0) lies 2.56 eV above the valence-band top and 0.71 eV below the conduction-band bottom. No negative state was found to be stable in the gap.", "Counting from the valence-band top, the study from r²SCAN's energies, in the same gap, has (+2/+1) at 1.81 eV; (+1/0) at 2.62 eV.", "At a charge of +2, its 3 nearest Lu (at first 2.69 Å away) move about 0.3 Å outwards, and its 3 nearest Na (at first 2.89 Å away) move about 0.2 Å outwards. At a charge of +1, with one unpaired electron and 68% of the atoms' spin on three Lu, its 3 nearest Lu (at first 2.69 Å away) move about 0.1 Å outwards, and its 3 nearest Na (at first 2.89 Å away) move about 0.1 Å outwards. At a charge of 0, its 3 nearest Lu (at first 2.69 Å away) move about 0.05 Å inwards, and its 3 nearest Na (at first 2.89 Å away) move about 0.05 Å inwards.", "No run was made at a negative charge, since the search stops where PBEsol shows no level of the defect's own for more electrons, so such a state isn't ruled out.", "HSE06 often makes so wide a gap too narrow, by a few tenths of an eV or, in the widest, by over 2 eV, so levels may lie further from one edge or both than is given, and one just inside the true gap may be missed."]}, "run_times": {"this_property": ["Our DFT code, r²SCAN single point (4 atoms, 108 k-points): 4 s on 4 vCPUs (Intel Xeon).", "Our DFT code, HSE06 single point (4 atoms, 108 k-points): 8 s on 16 vCPUs (AMD EPYC).", "Our DFT code, r²SCAN single point with band energies (4 atoms, 256 k-points, bands at 4 k-points): 8 s on 4 vCPUs (Intel Xeon).", "Our DFT code, r²SCAN DFPT Γ-point phonons, permittivity and Born charges with their ground state (4 atoms, 108 k-points, further k-points of its own for the field's response): 42 s on 4 vCPUs (Intel Xeon).", "pydefect, finite-size charge corrections, 8 runs: 2 to 3 s each on 4 vCPUs, summing to 17 s.", "Its runs, timed or not, include those on the perfect crystal, and the semilocal search for the defect's structures."]}}